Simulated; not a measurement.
{"formula": "Ga2S3", "space_group": "I4_1md", "property": "electronic permittivity and Born charges", "method": {"name": "HSE06 perturbation theory, with the ions held, on the structure from r²SCAN+rVV10", "program": "dft", "known_error": "In our tests of HSE06 on 19 crystals without moments, the electronic permittivity was typically 2% from the measured one, and at worst 35% too low."}, "notes": ["The indices and the reflectance, at normal incidence, hold well below the gap and above the vibrations, and the polarisability is by Clausius and Mossotti's relation. A single permittivity is a mean over directions, and the single index and the reflectance follow from the mean electronic permittivity. The principal indices are listed lowest first, and the birefringence is their spread.", "Tensors have x along a and y in the plane of a and b, and a Born tensor is that of the atom at its site's listed position, with a row for each direction of the field. An element's sites are numbered in the structure's order.", "The structure's stability wasn't tested in HSE06.", "The remaining notes are on the crystal's structure and ground state.", "The gap in r²SCAN+rVV10 is typically 20 to 30% too narrow, by our tests."], "caution": "Some of these results are doubtful; see the notes after them.", "structure": {"cell": {"a": 6.737, "c": 10.522}, "sites": [["Ga", "8b", 0, 0.2333, 0], ["S", "4a", 0, 0, 0.6258], ["S", "8b", 0, 0.2493, 0.2165]], "relaxed_in": "r²SCAN+rVV10", "starting_structure": "a calculated one from the Alexandria database"}, "values": {"electronic_permittivity": 4.53, "refractive_index": 2.13, "principal_refractive_indices": [2.103, 2.142, 2.142], "birefringence": 0.039, "reflectance_below_the_gap": 0.13, "electronic_polarisability_Å3_per_formula_unit": 15.4, "electronic_permittivity_tensor": [[4.59, 0, 0], [0, 4.59, 0], [0, 0, 4.42]], "born_charges_e": [{"site": "Ga", "mean": 2.44, "tensor": [[1.67, 0, 0], [0, 3.33, 0.3], [0, 0.76, 2.32]]}, {"site": "S1", "mean": -1.52, "tensor": [[-2.71, 0, 0], [0, -0.68, 0], [0, 0, -1.18]]}, {"site": "S2", "mean": -1.68, "tensor": [[-1.81, 0, 0], [0, -1.5, -0.62], [0, -0.58, -1.73]]}]}, "measured": ["Measured on Ga2S3 (γ, F-43m): electronic permittivity 5.8 (298 K, infrared reflectivity).", "Measured on Ga2S3 (β, monoclinic, Cc): size of the birefringence 0.0239 (single crystal)."], "ground_state": {"method": "r²SCAN+rVV10", "program": "dft", "energy_above_hull_meV_per_atom": 31, "magnetic_order": "none"}, "notes_on_the_results": {"notes": ["Those differ slightly, which adds to the error of any difference between the runs, and can by itself fail a check.", "The field's k-mesh was a little too coarse. So HSE06's response is corrected by two thirds of the change that r²SCAN shows from that mesh to a converged one, since HSE06's electronic permittivity changed by about that share in our tests. Uncorrected, the mean electronic permittivity is 4.43.", "The remaining notes are on the crystal's structure and ground state.", "The crystal lies 31 meV per atom above another structure of this formula, a measured one (COD 8101056) in space group Cc."]}, "run_times": {"this_property": ["HSE06 single point (10 atoms, 16 k-points): 9 s on 16 vCPUs (AMD EPYC).", "HSE06 DFPT permittivity and Born charges with their ground state (10 atoms, 16 k-points): 3.3 min on 16 vCPUs (AMD EPYC).", "r²SCAN DFPT permittivity and Born charges with their ground state (10 atoms, 16 k-points): 44 s on 4 vCPUs (AMD EPYC).", "r²SCAN DFPT permittivity and Born charges with their ground state (10 atoms, 75 k-points, further k-points of its own for the field's response): 14 s on 16 vCPUs (AMD EPYC).", "Together these used 62 vCPU-minutes."]}}